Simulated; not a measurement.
{"material": "amorphous SiO₂/largely crystalline HfO₂ with an oxide layer of 75% Rb and 25% Ga", "family": "dipole layers between amorphous silica and largely crystalline hafnia", "design": {"dopant": "Ga", "codopant": "Rb", "share": 75}, "added_cations_1e14_per_cm2": {"Ga": 1.81, "Rb": 5.44}, "method": "Learned potentials made this structure. NEP89 quenched the two films, and PET-MAD relaxed them, and then, with every mass set to 25 u, melted the middle of the stack at 5000 K, held it at 3200 K for 4.5 ps, cooled it to 1400 K in 9 ps and then to 100 K, and relaxed it. r²SCAN at 500 eV (PAW, Γ point, dipole correction) then relaxed it for up to 12 steps, towards 0.12 eV/Å. Atoms tagged 0 stayed where the potentials put them, and those tagged 2 moved as one body. The undoped stacks' and crystalline oxides' values were calculated beforehand in the DFT code, with the same PAW files. A threshold shift is the vacuum step of a blank, which is the same stack with a layer of HfO₂, less this stack's.", "check_against_measurements": "This method missed its check: for six elements, differences between mean shifts were 0.32 V off, where 0.25 was allowed and predicting no change gives 0.44. That supports a large change's direction, and not its size. The other quantities are unchecked. No measured shift was compared for Ga. No measured shift was compared for Rb.", "limits": "There is no silicon channel, gate metal or fixed charge, and the layer was put at the interface by hand. The potentials have no explicit long-range electrostatics. PET-MAD's energies favour large dipoles more than r²SCAN's do, so it probably exaggerates differences between layers. The slab's free faces can set its gap. The melt's height is fixed by an assumed volume for each oxide, which the added thickness mostly repeats.", "note": "This is one small glass. Its step scatters from glass to glass by 0.6 to 1.2 V, depending on the layer, so only the mean of many is a prediction. A state's shares are as the DFT code divides it among the atoms, and another division would give other shares.", "zero_of_the_shifts": "The blank only adds HfO₂ to HfO₂, which should shift nothing, yet its vacuum step lies 0.26 ± 0.05 V from that of the stack with no layer, for an unknown cause. So the zero of these shifts is unsure by about that much, and those from the blank were mostly more negative than the measured ones.", "threshold_shift_of_all_cells_V": {"mean": -1.394, "standard_error": 0.114, "cells": 125, "mean_from_the_stack_with_no_layer": -1.127}, "r2SCAN": {"vacuum_step_hafnia_less_silica_eV": 0.351, "slab_gap_eV": 3.391, "highest_filled_state_shares": {"Si": 0.0, "O": 0.91, "Hf": 0.05, "Rb": 0.04, "Ga": 0.0}, "lowest_empty_state_shares": {"Si": 0.18, "O": 0.67, "Hf": 0.03, "Rb": 0.11, "Ga": 0.01}, "threshold_shift_V": -1.203, "largest_force_left_eV_per_angstrom": 0.102, "dopants": {"Ga": {"effective_coordination_number": 4.3, "oxygen_bond_angstrom": 1.889, "share_of_its_oxygens_on_Si": 0.0, "share_of_its_oxygens_on_Hf": 0.86}, "Rb": {"effective_coordination_number": 5.84, "oxygen_bond_angstrom": 2.913, "share_of_its_oxygens_on_Si": 0.48, "share_of_its_oxygens_on_Hf": 0.48}}, "Si_O_Si_bridges": 48, "oxygens_on_one_Si": 1, "O_O_bonds": 0}, "structure_from_the_learned_potentials": {"cell_angstrom": [10.5, 10.5, 29.0], "elements": "Si O Si O O O O O O Si O O O O Si Si O Si O Si O O O O Si O Si Si O O Si O O Si Si Si O O O Si O Si O O O Si Si Si Si O O O O O O O O O O O Si Si O O Si O O Si O O O O O O O Hf Hf O O Hf O O O Hf O O Hf O Hf O O Hf O Hf O O Hf Hf O O Hf O O Hf O O O O Hf Hf Hf O O O O O Hf O Hf O O O O O O O O Hf Hf O O O Hf Hf Hf O O O O O O Hf Hf O Rb O O Ga Rb O Rb O O Rb Rb Ga Rb O", "tags": "00010100001101010001111001111001111101100101001000011001000111011110001111212111112121212121211111221211212122221112212222211211122122121222122211111111111111", "positions_angstrom": [[9.522, 5.212, 6.337], [1.116, 10.161, 7.548], [8.882, 2.516, 6.33], [1.716, 9.859, 11.648], [2.77, 6.05, 5.505], [8.206, 3.016, 12.333], [8.828, 3.955, 5.554], [6.67, 3.954, 8.903], [2.35, 8.626, 5.623], [1.227, 9.735, 5.958], [3.252, 7.984, 12.161], [9.466, 5.426, 12.387], [7.623, 1.512, 6.063], [4.703, 8.239, 10.027], [9.323, 7.994, 6.277], [3.359, 4.428, 9.072], [2.025, 3.406, 5.242], [4.542, 7.228, 8.788], [2.175, 1.933, 7.293], [2.77, 0.385, 11.02], [8.479, 1.236, 10.417], [0.751, 1.813, 9.462], [2.46, 1.923, 11.47], [5.944, 7.46, 7.969], [6.15, 8.318, 6.589], [4.245, 10.411, 11.508], [10.398, 6.62, 11.735], [10.398, 8.116, 9.316], [2.847, 0.35, 9.39], [8.635, 5.38, 7.705], [1.447, 2.0, 5.836], [7.489, 9.365, 10.64], [6.141, 2.256, 10.85], [7.284, 9.388, 12.321], [9.337, 3.969, 11.655], [1.384, 2.797, 10.612], [1.71, 0.561, 5.115], [4.255, 3.123, 9.355], [5.804, 8.611, 12.446], [3.375, 7.465, 6.073], [9.518, 6.581, 5.495], [7.476, 1.738, 11.602], [7.717, 8.217, 6.169], [4.263, 5.751, 9.441], [3.365, 7.484, 7.698], [2.111, 4.739, 6.219], [1.696, 8.123, 11.529], [8.258, 4.146, 8.68], [6.875, 0.624, 7.23], [3.033, 4.495, 7.514], [9.944, 7.774, 7.783], [7.19, 0.527, 12.622], [0.246, 3.209, 11.683], [5.924, 9.937, 6.682], [8.842, 2.826, 7.928], [9.888, 9.613, 9.67], [4.935, 7.755, 5.618], [0.576, 4.932, 6.717], [10.242, 9.147, 5.589], [1.434, 8.126, 9.833], [8.448, 10.285, 9.673], [5.771, 2.666, 9.328], [5.98, 1.523, 8.222], [9.633, 7.032, 10.316], [4.495, 8.809, 11.53], [8.905, 4.308, 10.136], [8.213, 8.615, 13.292], [1.67, 0.915, 8.445], [10.326, 1.927, 5.959], [8.086, 10.448, 8.075], [2.027, 4.119, 9.936], [1.456, 6.31, 11.52], [6.996, 0.403, 18.386], [7.187, 1.981, 15.42], [1.44, 4.722, 23.88], [1.403, 10.338, 18.05], [8.446, 6.167, 22.35], [8.387, 8.836, 19.572], [7.452, 3.658, 18.575], [10.284, 7.829, 19.666], [8.439, 1.541, 20.28], [1.434, 1.144, 20.181], [6.688, 2.331, 21.874], [10.289, 2.297, 19.762], [1.434, 2.279, 23.818], [2.986, 3.947, 18.142], [3.189, 3.574, 23.457], [6.667, 6.393, 18.246], [6.69, 3.581, 23.461], [1.49, 3.654, 20.169], [4.943, 9.973, 23.877], [3.186, 2.537, 19.729], [10.187, 7.574, 21.859], [3.239, 7.898, 19.672], [10.08, 1.016, 18.227], [1.487, 8.903, 19.903], [6.731, 7.66, 19.795], [4.739, 0.021, 18.235], [6.693, 10.301, 22.064], [8.446, 9.979, 23.875], [6.57, 2.145, 19.617], [3.193, 5.045, 22.065], [8.158, 4.937, 16.37], [4.723, 5.171, 18.466], [10.19, 10.3, 22.053], [4.862, 1.083, 20.18], [3.188, 2.324, 21.869], [10.36, 6.412, 18.125], [4.944, 0.916, 22.355], [10.193, 8.828, 23.443], [1.441, 0.913, 22.342], [10.182, 2.328, 21.863], [1.444, 10.476, 16.147], [1.423, 6.404, 20.249], [8.503, 6.313, 20.174], [8.442, 2.286, 23.826], [4.944, 6.164, 22.353], [4.955, 3.679, 19.823], [3.195, 8.826, 23.447], [6.704, 7.579, 21.868], [3.197, 7.573, 21.864], [3.195, 10.297, 22.056], [4.937, 4.725, 23.885], [3.057, 1.211, 18.203], [4.911, 6.442, 20.211], [1.443, 7.531, 23.812], [5.532, 2.148, 17.698], [1.394, 5.069, 18.77], [8.605, 5.324, 18.26], [8.453, 7.535, 23.825], [6.692, 5.052, 22.071], [5.161, 8.905, 19.507], [8.441, 0.92, 22.348], [1.442, 6.159, 22.346], [6.741, 3.479, 16.623], [4.936, 2.282, 23.831], [10.128, 3.93, 18.524], [4.948, 7.532, 23.823], [8.442, 4.73, 23.882], [10.192, 5.046, 22.061], [5.228, 4.733, 16.537], [6.698, 8.829, 23.453], [10.189, 3.575, 23.453], [1.444, 9.973, 23.868], [6.66, 7.362, 15.497], [8.258, 9.775, 16.365], [0.264, 8.047, 12.495], [6.857, 0.435, 16.327], [6.943, 6.391, 10.937], [3.106, 6.432, 18.268], [3.302, 2.307, 15.751], [10.341, 8.975, 17.99], [3.182, 9.164, 18.026], [10.113, 8.002, 15.36], [9.781, 0.942, 14.57], [8.769, 10.096, 18.149], [3.203, 8.681, 15.215], [5.219, 10.134, 16.314]]}, "structure_after_r2SCAN": {"cell_angstrom": [10.5, 10.5, 29.0], "elements": "Si O Si O O O O O O Si O O O O Si Si O Si O Si O O O O Si O Si Si O O Si O O Si Si Si O O O Si O Si O O O Si Si Si Si O O O O O O O O O O O Si Si O O Si O O Si O O O O O O O Hf Hf O O Hf O O O Hf O O Hf O Hf O O Hf O Hf O O Hf Hf O O Hf O O Hf O O O O Hf Hf Hf O O O O O Hf O Hf O O O O O O O O Hf Hf O O O Hf Hf Hf O O O O O O Hf Hf O Rb O O Ga Rb O Rb O O Rb Rb Ga Rb O", "tags": "00010100001101010001111001111001111101100101001000011001000111011110001111212111112121212121211111221211212122221112212222211211122122121222122211111111111111", "positions_angstrom": [[9.522, 5.212, 6.337], [1.116, 10.161, 7.548], [8.882, 2.516, 6.33], [1.711, 9.826, 11.596], [2.77, 6.05, 5.505], [8.22, 2.996, 12.318], [8.828, 3.955, 5.554], [6.67, 3.954, 8.903], [2.35, 8.626, 5.623], [1.227, 9.735, 5.958], [3.236, 7.946, 12.106], [9.435, 5.413, 12.402], [7.623, 1.512, 6.063], [4.664, 8.276, 9.99], [9.323, 7.994, 6.277], [3.367, 4.423, 9.074], [2.025, 3.406, 5.242], [4.542, 7.228, 8.788], [2.175, 1.933, 7.293], [2.75, 0.383, 11.01], [8.502, 1.237, 10.402], [0.745, 1.818, 9.449], [2.434, 1.912, 11.466], [5.944, 7.46, 7.969], [6.15, 8.318, 6.589], [4.218, 10.424, 11.51], [10.327, 6.651, 11.767], [10.359, 8.095, 9.332], [2.854, 0.363, 9.379], [8.635, 5.38, 7.705], [1.447, 2.0, 5.836], [7.39, 9.397, 10.51], [6.162, 2.22, 10.856], [7.271, 9.32, 12.178], [9.336, 3.971, 11.647], [1.377, 2.798, 10.606], [1.71, 0.561, 5.115], [4.271, 3.128, 9.366], [5.761, 8.637, 12.396], [3.375, 7.465, 6.073], [9.518, 6.581, 5.495], [7.503, 1.698, 11.609], [7.717, 8.217, 6.169], [4.26, 5.755, 9.443], [3.365, 7.484, 7.698], [2.111, 4.739, 6.219], [1.68, 8.085, 11.499], [8.258, 4.146, 8.68], [6.875, 0.624, 7.23], [3.033, 4.495, 7.514], [9.944, 7.774, 7.783], [7.262, 0.439, 12.594], [0.253, 3.231, 11.677], [5.924, 9.937, 6.682], [8.842, 2.826, 7.928], [9.879, 9.604, 9.68], [4.935, 7.755, 5.618], [0.576, 4.932, 6.717], [10.242, 9.147, 5.589], [1.407, 8.086, 9.804], [8.449, 10.293, 9.654], [5.786, 2.657, 9.342], [5.98, 1.523, 8.222], [9.567, 7.044, 10.335], [4.451, 8.822, 11.499], [8.91, 4.311, 10.13], [8.18, 8.316, 12.931], [1.67, 0.915, 8.445], [10.326, 1.927, 5.959], [8.086, 10.448, 8.075], [2.035, 4.114, 9.931], [1.38, 6.294, 11.499], [6.548, 0.964, 17.994], [6.63, 2.553, 14.986], [0.987, 5.276, 23.496], [0.98, 10.896, 17.778], [7.992, 6.721, 21.966], [7.909, 9.379, 19.177], [7.005, 4.204, 18.197], [9.822, 8.364, 19.298], [7.992, 2.084, 19.892], [0.963, 1.686, 19.767], [6.235, 2.886, 21.49], [9.831, 2.861, 19.383], [0.98, 2.833, 23.434], [2.54, 4.5, 17.762], [2.736, 4.128, 23.072], [6.216, 6.922, 17.866], [6.237, 4.135, 23.077], [1.038, 4.202, 19.781], [4.49, 10.527, 23.493], [2.751, 3.099, 19.349], [9.734, 8.128, 21.475], [2.796, 8.434, 19.305], [9.615, 1.605, 17.824], [1.042, 9.439, 19.536], [6.284, 8.192, 19.423], [4.306, 0.567, 17.872], [6.24, 10.855, 21.68], [7.993, 10.533, 23.491], [6.129, 2.703, 19.245], [2.74, 5.599, 21.681], [7.727, 5.436, 15.976], [4.266, 5.723, 18.089], [9.736, 10.854, 21.669], [4.417, 1.64, 19.792], [2.735, 2.878, 21.485], [9.902, 6.967, 17.733], [4.49, 1.47, 21.971], [9.74, 9.382, 23.059], [0.988, 1.467, 21.958], [9.729, 2.882, 21.479], [1.033, 11.056, 15.863], [0.969, 6.949, 19.861], [8.058, 6.859, 19.783], [7.988, 2.84, 23.442], [4.49, 6.718, 21.969], [4.512, 4.236, 19.438], [2.741, 9.381, 23.063], [6.25, 8.134, 21.484], [2.743, 8.127, 21.48], [2.742, 10.851, 21.672], [4.484, 5.279, 23.501], [2.633, 1.767, 17.839], [4.452, 6.986, 19.822], [0.989, 8.085, 23.428], [5.079, 2.705, 17.318], [0.941, 5.617, 18.39], [8.152, 5.861, 17.865], [8.0, 8.089, 23.441], [6.239, 5.606, 21.687], [4.73, 9.445, 19.13], [7.988, 1.474, 21.964], [0.989, 6.713, 21.962], [6.258, 4.031, 16.248], [4.483, 2.836, 23.446], [9.679, 4.477, 18.13], [4.495, 8.086, 23.439], [7.989, 5.284, 23.498], [9.739, 5.6, 21.677], [4.768, 5.293, 16.142], [6.245, 9.383, 23.069], [9.735, 4.13, 23.068], [0.991, 10.527, 23.483], [6.26, 7.858, 15.237], [7.843, 10.41, 15.954], [0.281, 8.062, 12.495], [6.393, 0.998, 15.923], [6.823, 6.217, 11.267], [2.658, 6.991, 17.879], [2.916, 2.822, 15.357], [9.883, 9.565, 17.667], [2.741, 9.72, 17.684], [9.804, 8.681, 15.113], [9.509, 2.148, 15.029], [8.307, 10.662, 17.778], [2.735, 9.2, 14.951], [4.774, 10.668, 15.948]]}, "run_times": ["melt and quench of 2 cells with the learned potential PET-MAD, 64 runs (158 atoms): 2,617 to 5,335 s each on 4 vCPUs (AMD EPYC, Intel Xeon).", "r²SCAN relaxation, 125 runs (158 atoms): 124 to 1,173 s each on 16 vCPUs (AMD EPYC, Intel Xeon).", "HSE06 single point, 4 runs (158 atoms): 615 to 832 s each on 16 vCPUs (Intel Xeon)."]}